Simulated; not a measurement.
{"formula": "Li3B7O12", "space_group": "P-1", "property": "band gap under pressure", "method": {"name": "r²SCAN, from cells of slightly less and more volume with the shape and atoms relaxed, at 0 K", "program": "dft", "known_error": "In our tests of r²SCAN on nine mostly stiff crystals without moments, the gap's dE/d ln V was on average 1.0 eV from the measured one and its dE/dP 7 meV per GPa, though a soft crystal's error per GPa can be many times that."}, "notes": ["The remaining notes are on the crystal's structure and ground state.", "The gap in r²SCAN is typically 20 to 30% too narrow, by our tests."], "structure": {"cell": {"a": 6.493, "b": 7.842, "c": 8.524, "alpha": 91.91, "beta": 104.94, "gamma": 99.42}, "sites": [["Li", "2i", 0.0151, 0.3061, 0.1857], ["Li", "2i", 0.2178, 0.8005, 0.5303], ["Li", "2i", 0.4862, 0.9238, 0.1929], ["B", "2i", 0.0435, 0.7096, 0.1865], ["B", "2i", 0.0935, 0.0363, 0.7021], ["B", "2i", 0.2145, 0.1367, 0.9944], ["B", "2i", 0.2494, 0.1322, 0.4632], ["B", "2i", 0.2668, 0.504, 0.7728], ["B", "2i", 0.3859, 0.5735, 0.2119], ["B", "2i", 0.4418, 0.275, 0.2761], ["O", "2i", 0.0357, 0.8293, 0.3176], ["O", "2i", 0.0507, 0.1365, 0.3545], ["O", "2i", 0.0593, 0.2381, 0.9742], ["O", "2i", 0.0646, 0.4677, 0.7925], ["O", "2i", 0.2253, 0.0282, 0.8686], ["O", "2i", 0.2616, 0.0563, 0.6074], ["O", "2i", 0.2716, 0.7048, 0.1901], ["O", "2i", 0.3165, 0.4146, 0.2564], ["O", "2i", 0.3277, 0.6586, 0.7129], ["O", "2i", 0.3603, 0.1361, 0.1424], ["O", "2i", 0.4093, 0.3899, 0.8143], ["O", "2i", 0.4399, 0.1987, 0.4303]], "relaxed_in": "r²SCAN", "starting_structure": "a measured one from the Crystallography Open Database"}, "values": {"gap_slope_with_pressure_meV_per_GPa": 87.1, "gap_slope_with_log_volume_eV": -4.94, "least_direct_gap_slope_with_log_volume_eV": -4.97, "hydrostatic_bulk_modulus_GPa": 56.7}, "ground_state": {"method": "r²SCAN", "program": "dft", "energy_above_hull_meV_per_atom": 0, "band_gap_eV": 6.23, "magnetic_order": "none"}, "notes_on_the_results": {"notes": ["With 2% less and more volume (steps of 0.02 in ln V), and the shape and atoms relaxed, the pressure changes by +1.15 and −1.12 GPa, which is a bulk modulus of 56.7 GPa. Each 1% of volume changes a by 0.17%, b by 0.41% and c by 0.30%, and the angles too.", "The r²SCAN gap changes by +102 meV when squeezed and by −96 meV when stretched, so dE/d ln V is −4.94 eV and dE/dP is 87.1 meV per GPa.", "The least direct gap changes by +103 meV when squeezed and by −96 meV when stretched, so its dE/d ln V is −4.97 eV and its dE/dP is 87.6 meV per GPa."]}, "run_times": {"this_property": ["r²SCAN relaxation in a fixed cell, 11 runs (44 atoms, 96 k-points): from 30 s (5 steps) to 84 s (4 steps) on 16 vCPUs, summing to 11 min.", "r²SCAN single point with band energies, 3 runs (44 atoms, 24 k-points): from 19 s (bands at 48 k-points) to 25 s (bands at 73 k-points) on 16 vCPUs (Intel Xeon), summing to 64 s.", "Together these used 3.1 vCPU-hours."]}}